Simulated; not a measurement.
{"formula": "Zn3MnO4", "space_group": "I-42m", "property": "altermagnetism and spin splitting", "method": {"name": "r²SCAN+U (U = 1.7 eV on Mn)", "program": "dft", "known_error": "Its classing of a given order agreed with a second analysis for all 137 antiferromagnets in our tests, so it is as sure as the calculated order and structure."}, "notes": ["The remaining notes are on the crystal's structure and ground state.", "In our tests on oxides of divalent Mn or Ni, the gap in r²SCAN with a U was mostly too narrow, by up to 1.8 eV.", "r²SCAN+U can choose the wrong magnetic order, or give one to a crystal that really has none."], "caution": "The crystal's structure or ground state is in some doubt; see the notes after the results.", "values": {"is_altermagnet": false, "largest_spin_moment_within_a_sphere_μB": 4.04}, "structure": {"cell": {"a": 4.607, "c": 9.19}, "sites": [["Zn", "2a", 0, 0, 0], ["Zn", "4d", 0, 0.5, 0.25], ["Mn", "2b", 0, 0, 0.5], ["O", "8i", 0.2423, 0.2423, 0.1284]], "relaxed_in": "r²SCAN+U (U = 1.7 eV on Mn)", "starting_structure": "a calculated one from the Alexandria database"}, "ground_state": {"method": "r²SCAN+U", "program": "dft", "energy_above_hull_meV_per_atom": 22, "magnetic_order": "antiferromagnetic"}, "notes_on_the_results": {"notes": ["In the calculated order, spins are opposed in all of the Mn–Mn pairs at 4.61 Å and in half at 5.63 Å. The real crystal's pattern can be another.", "It isn't an altermagnet, since a translation takes one spin's atoms to the other's, which makes the two spins' bands the same at every k-point. None of the orders that were searched is one.", "The remaining notes are on the crystal's structure and ground state.", "Another structure of this formula, one from Alexandria in space group Pmn2_1, lies 10 meV per atom below the crystal."]}}